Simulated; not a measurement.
{"formula": "Yb3Ga8", "space_group": "Immm", "property": "plasma frequency and Fermi velocity", "method": {"name": "r²SCAN", "program": "The DFT code and BoltzTraP2 26.3.1", "known_error": "In our tests on 28 metals, its plasma frequencies missed the measured ones by 13% in the median and were mostly too high, most of all in the magnets Fe and FeSn, at 1.7 and 2.6 times the measured."}, "notes": ["BoltzTraP2 interpolated the bands from 2932 irreducible k-points. The sums over the Fermi surface are at 300 K, without spin–orbit coupling. The plasma frequency is Drude's, unscreened. All electrons are taken to have one mean free path λ, which isn't calculated. Correlations that make electrons heavier are left out.", "The remaining notes are on the crystal's structure and ground state.", "r²SCAN binds trivalent Yb too weakly, by about 0.6 eV for each Yb atom beyond its usual error, and divalent YbCl₂ by 0.4, in our tests against measurement. It also puts Yb's filled 4f levels too high, which narrows the gap of a compound of divalent Yb or closes it."], "caution": "The crystal's structure or ground state is in some doubt; see the notes after the results.", "values": {"plasma_frequency_eV": 3.6, "rms_fermi_velocity_1e5_m_per_s": 4.24, "resistivity_times_mean_free_path_1e-16_ohm_m2": 17.4, "lowest_plasma_frequency_eV": 2.26, "highest_plasma_frequency_eV": 4.22, "resistivity_times_mean_free_path_along_best_axis_1e-16_ohm_m2": 11.7, "resistivity_times_mean_free_path_along_worst_axis_1e-16_ohm_m2": 45.1}, "structure": {"cell": {"a": 4.122, "b": 4.26, "c": 25.311}, "sites": [["Yb", "2a", 0, 0, 0], ["Yb", "4j", 0.5, 0, 0.3544], ["Ga", "4i", 0, 0, 0.2515], ["Ga", "4i", 0, 0, 0.452], ["Ga", "4j", 0.5, 0, 0.0943], ["Ga", "4j", 0.5, 0, 0.1902]], "relaxed_in": "r²SCAN", "starting_structure": "a calculated one from the Materials Project"}, "ground_state": {"method": "r²SCAN", "program": "dft", "energy_above_hull_meV_per_atom": 12, "magnetic_order": "none"}, "notes_on_the_results": {"notes": ["The plasma frequency is 4.22 eV along a, 3.99 along b and 2.26 along c, with a root mean square of 3.60. On their own k-mesh, these sums have 0.56 states per eV and atom at the Fermi level.", "The resistivity times λ is 11.7 × 10⁻¹⁶ Ω m² along a, 15.3 along b and 45.1 along c, with a harmonic mean of 17.4.", "The remaining notes are on the crystal's structure and ground state.", "Spin–orbit coupling takes the ground state's density of states at the Fermi level from 0.58 to 1.73 per eV per atom. So large a change may come from a sharp peak, and is then unreliable."]}, "run_times": {"this_property": ["r²SCAN single point with band energies, 11 runs (11 atoms, 200 k-points): from 18 s (bands at 82 k-points) to 1.8 min (bands at 1,149 k-points) on 16 vCPUs (AMD EPYC), summing to 10 min.", "BoltzTraP2, band interpolation and Boltzmann transport, 5 runs (11 atoms, 26 bands): from 11 s (82 irreducible k-points) to 79 s (2,932 irreducible k-points) on 4 vCPUs (Intel Xeon), summing to 2.5 min.", "Together these used 2.9 vCPU-hours."]}}